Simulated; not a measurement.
{"formula": "HgIn2NpCl6", "space_group": "R3", "property": "orbital make-up of the electronic states", "method": {"name": "r²SCAN+U (U = 1 eV on Np), with Löwdin's projections of the states", "program": "dft", "known_error": "We haven't tested it with a U on an f shell, and without a U another choice of orbitals often changes a share by 10 to 60% of itself, and typically moves a centre by 0.1 eV, or by 0.3 for an early metal's d and 0.7 for a metal's p."}, "notes": ["The DFT code projects the states on free atoms' orbitals, made orthogonal by Löwdin's method, and our own script averages over energy, so counts and shares are approximate.", "A shell's centre is the mean energy of the middle 80% of its filled states, over all its element's atoms, and its marks are the means around their 10% and 90% points. Its count includes its share of the bonds, so a formally empty shell has one too.", "Energies are from the valence-band top, and states are counted down to −12 eV, or −17 for Hg 5d, In 5s, In 5p, Np 6d and Cl 3p. A shell may have gaps between its marks, so its centre is a mean and needn't be a level. Weight in a distant band can pull a mark far out, and the centre too.", "The U lowers the filled states of the shell that it acts on and raises the empty ones, so these figures depend on its size.", "In reality the 5f states of Np are much changed by spin–orbit coupling and by correlation, which are left out, so their figures are only a rough guide.", "The shares of the highest filled and the lowest empty state are means over any states that are degenerate with them. Those within 0.3 eV can differ, since a flatter band nearby can outweigh that state.", "The rest of the states lies in shells that aren't named, such as most elements' outer s, or in no orbital, as between the atoms. Most metals' empty p shells aren't projected on, so their neighbours' counts and shares take in part of that weight.", "The d shell of Np is wide enough to take in part of the neighbours' states, so its weight in the filled states can be too high.", "These states are calculated without spin–orbit coupling, which would split Hg 5d and In 5p.", "The remaining notes are on the crystal's structure and ground state.", "The ground state's moments on neptunium are the spins alone, without the orbital moments that spin–orbit coupling brings. The real moments on neptunium, and their order, may be quite different, or they may vanish.", "r²SCAN+U can choose the wrong magnetic order, or give one to a crystal that really has none."], "caution": "The crystal's structure or ground state is in some doubt; see the notes after the results.", "values": {"filled_shells": {"Hg 5d": {"electrons_per_atom": 10.0, "centre_eV": -4.37, "lower_mark_eV": -4.5, "upper_mark_eV": -4.3}, "In 5s": {"electrons_per_atom": 1.9, "centre_eV": -2.06, "lower_mark_eV": -4.6, "upper_mark_eV": -0.2}, "In 5p": {"electrons_per_atom": 0.7, "centre_eV": null, "lower_mark_eV": null, "upper_mark_eV": -1.3}, "Np 6d": {"electrons_per_atom": 2.1, "centre_eV": null, "lower_mark_eV": null, "upper_mark_eV": -2.6}, "Np 5f": {"electrons_per_atom": 3.8, "centre_eV": -1.8, "lower_mark_eV": -2.9, "upper_mark_eV": -1.1}, "Cl 3p": {"electrons_per_atom": 5.3, "centre_eV": -2.72, "lower_mark_eV": -4.0, "upper_mark_eV": -1.6}}, "shares_within_0.3_eV_of_the_valence_band_top_percent": {"In 5s": 45, "Cl 3p": 23, "Np 5f": 3, "In 5p": 1, "Np 6d": 1, "the rest": 26}, "shares_within_0.3_eV_of_the_conduction_band_bottom_percent": {"Np 5f": 84, "Cl 3p": 13, "In 5p": 1, "the rest": 2}, "shares_of_the_highest_filled_state_percent": {"In 5s": 48, "Cl 3p": 32, "Np 5f": 3, "Np 6d": 3, "the rest": 13}, "shares_of_the_lowest_empty_state_percent": {"Np 5f": 85, "Cl 3p": 11, "In 5p": 2, "the rest": 2}, "other_spins_edge_below_the_valence_band_top_eV": 0.07, "other_spins_edge_above_the_conduction_band_bottom_eV": 0.67, "top_and_bottom_have_opposite_spins": false}, "structure": {"cell": {"a": 7.493, "c": 22.812}, "sites": [["Hg", "3a", 0, 0, 0], ["In", "3a", 0, 0, 0.1519], ["In", "3a", 0, 0, 0.6884], ["Np", "3a", 0, 0, 0.507], ["Cl", "9b", 0.0797, 0.3193, 0.4418], ["Cl", "9b", 0.1061, 0.7572, 0.2407]], "relaxed_in": "r²SCAN+U (U = 1 eV on Np)", "starting_structure": "a calculated one from the Alexandria database"}, "ground_state": {"method": "r²SCAN+U", "program": "dft", "energy_above_hull_meV_per_atom": 152, "magnetic_order": "ferromagnetic", "kind_of_order_is_decided_in_this_method": false}, "notes_on_the_results": {"notes": ["Part of In 5p lies far down, among the s bands, which pull its lower mark down to −14.7 eV, and can pull its centre too, which comes out at −4.47 eV, so neither is given as a value.", "Part of Np 6d lies far down, among the s bands, which pull its lower mark down to −15.0 eV, and can pull its centre too, which comes out at −5.54 eV, so neither is given as a value.", "The remaining notes are on the crystal's structure and ground state.", "The magnetic order is undecided, since the lowest states are too close to rank with confidence. The spins lie 7.5 Å or more apart and hardly couple, so they would be paramagnetic at all but the lowest temperatures.", "The gap depends on the order: in r²SCAN+U and on the same k-points, another state, with opposed spins and no net moment, has a gap that is 0.05 eV wider.", "The electrons with a U may settle in several states, and this is the lowest that a search found in this cell."]}, "run_times": {"this_property": ["r²SCAN+U single point with density of states (10 atoms, 4×4×4 k-mesh, 9×9×9 k-mesh for the density of states, spin-polarised): 2.4 min on 16 vCPUs (Intel Xeon)."]}}